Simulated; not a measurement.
{"title": "Selective deposition: Ru(tmm)(CO)₃ [tricarbonyl(trimethylenemethane)ruthenium] on a layer of the inhibitor SiMe₂(nOct)(NMe₂) [(dimethylamino)dimethyl(octyl)silane] on amorphous SiO₂ with 4.1 OH per nm²", "layer": {"each_molecule_binds_by": "SiMe₂(nOct)(NMe₂) + H* → SiC₁₀H₂₃* + C₂H₇N", "molecules_in_the_full_cell": 4, "molecules_per_nm2": 2.8, "note": "The layer is taken as given here, whether or not it would form and last at a process's temperature."}, "notation": "A star marks what is bound to the surface, and an inhibitor's group is written as its formula in square brackets.", "series": [{"series": "Selective deposition: Ru(tmm)(CO)₃ [tricarbonyl(trimethylenemethane)ruthenium] on a layer of SiMe₂(nOct)(NMe₂) [(dimethylamino)dimethyl(octyl)silane] on each surface", "what_changes": "the surface"}, {"series": "Selective deposition: each precursor on a layer of SiMe₂(nOct)(NMe₂) [(dimethylamino)dimethyl(octyl)silane] on amorphous SiO₂ with 4.1 OH per nm²", "what_changes": "the precursor"}, {"series": "Selective deposition: Ru(tmm)(CO)₃ [tricarbonyl(trimethylenemethane)ruthenium] on a layer of each inhibitor on amorphous SiO₂ with 4.1 OH per nm²", "what_changes": "the inhibitor"}], "method": {"slab": "The slab was cut from a glass that the learned potential PET-MAD-S 1.6 quenched from the melt, and that r²SCAN+rVV10 relaxed to zero stress. Its lower part is held, and the cut bonds there are capped with H or OH. That potential chose which silanols to condense, and annealed the top, and r²SCAN+rVV10 then chose among several forms. Learned potentials proposed the layer's packing. For this record DFT relaxed all but the 34 held atoms of the slab's 233 (Si₃₃C₄₀H₁₀₀O₆₀), in a periodic cell of 12.05 by 12.04 Å at 91° (1.45 nm²) that is 35 Å high. Those atoms and that height are the full layer's.", "dft": "Plane-wave PAW DFT, with a cutoff of 540 eV (around which the plane waves fade out), the Γ point alone, Gaussian smearing of 0.01 eV and a dipole correction. Each gas is one molecule in a box, at the same cutoff. Structures were converged on r²SCAN+rVV10's own forces, to 0.05 eV/Å, or at worst 0.1, unless a doubt says otherwise, by our optimiser, in which a learned potential only chooses the next point. Each energy is then a single point with a search for lower electronic states, magnetic ones included. The values in HSE06-D3(BJ), optB88-vdW, rev-vdW-DF2 and ωB97M-V are such single points on r²SCAN+rVV10's structures, and not those methods' own minima or saddles.", "search": "The structures were proposed by the potential PET-MAD (PET-MAD-S 1.6, learned from r²SCAN without spin), with D3(BJ) added. For binding, the whole precursor was dropped on the layer from up to 24 starts, and the lowest were briefly annealed with the layer. A reaction's own start counts as bound too, unless the potential's way in to it has a hump that would hinder it. A lower start behind such a hump is noted, or listed as a reaction if it binds by over 1.8 eV. Each search's energies count from the lowest, in DFT, of a few forms of the layer alone, among them any lower one that it had itself made. These reactions were searched, unless a note says otherwise: the sort that is fastest on the clean face and up to two others, at the roomiest places that the layer leaves, and the likeliest of a few sorts of attack on the inhibitor. For each, the precursor was lowered into the layer from up to 24 starts, held with its bonds half made, and annealed. The lowest structures were climbed to saddles, or scanned along those bonds. Where the top was low, the precursor was also drawn back out by stages, to look for a higher point on its way in. DFT then converged the best path's top and its products, but didn't follow the path between them. A saddle has a negative curvature in DFT along the reacting bonds, and may have soft unstable motions besides. Where none was reached, the top is a structure that springs held, without the springs' energy, which can lie above or below the true saddle. Where the way in has a top too, the values are for the one whose free energy at 500 K is estimated to be higher, and each rate takes whichever is higher by its own method and temperature. A second learned potential also annealed some of the best structures, and its structure is used where DFT found that clearly lower. A lower pose or path, or another reaction altogether, may exist.", "states": "All of these are r²SCAN+rVV10's, unless a key names another method. An atom's number is its place in the cell, and a bonded neighbour is any atom within about 1.3 times the sum of the covalent radii, which at a saddle can be a mere contact. Energies count from the surface before the step, with any arriving gas far away. A slab's gap and edges are those of the whole thin slab at its k-points, surface states and underside included, so they aren't the material's own. The dipole is the whole cell's, and is positive where its positive end is on top. The room above a site is the mean distance to the inhibitors' nearest heavy atom from points 1.5, 3 and 4.5 Å above it, each counted up to 6 Å. Positions are those of the precursor and the atoms that hold it, with the vacuum along +z.", "rates": "Rates are by transition-state theory, from each named method's energies on r²SCAN+rVV10's structures, with a value for each temperature. The spread is the range of the methods' logarithms. rev-vdW-DF2 and optB88-vdW are close kin, so their agreement shows little. Gases are ideal, with their translation, rigid rotation, symmetry number and spin. Calculated vibrations are r²SCAN+rVV10's harmonic ones, of the whole molecule and of the surface's light atoms that it engages. A small imaginary one counts as real, and any under 50 cm⁻¹ is raised to that. Estimated vibrations come from a rule of ours, which turns a gas's rigid motions into soft vibrations and is fitted to calculated ones, so their prefactors are only typical ones. On 919 calculated states, most of them outside that fit, it misses the free energy's thermal part by 12% on average (about 13-fold in a rate at 280 °C), and by far more with bulky ligands, so it's shifted to match a like calculated state where there is one. For a bulky precursor that is bonded or reacting on an insulator's layer, that shift instead comes from fits of ours to how tightly its structure is held, made on about 4,000 calculated states. With each face left out in turn, they miss those states' thermal part by 5% on average (about threefold in a rate at 250 °C). They're less sure in the most crowded states, and at a top that is no saddle. Every site is taken to cover 0.2 nm², to match the calculated one, to ignore its neighbours and to trap each molecule that strikes it while it's empty. Desorption follows from that by detailed balance. “At once” marks a constant over kT/h, about 10¹³ s⁻¹, where this theory fails and no spread is given. A reaction's rate is how fast an unreacted site is converted for good, if that were its only reaction. A product can fall back until its by-product leaves, or until a further step uses it up, which is assumed to take a second. Only the time that a site spends unreacted is counted, so a rate can exceed that step's. The rate includes the wait for a molecule, so it can't exceed the collisions, and methods that all reach that limit may still differ on the barrier. Tunnelling, other conformers and a weakly bound molecule's free gliding are left out, so the spread isn't the whole error. These are single steps on an ideal face, and not rates of growth."}, "known_errors": ["This method's transition states missed our check against measurements: r²SCAN+rVV10 put 18 of 19, mostly of small molecules on silicon and metals, lower against the gas than experiments do, and was off by 0.38 eV on average (76% of their mean size, or 3.7 decades in a rate at 250 °C), and rev-vdW-DF2 by 0.30 eV (59%). A second check judged r²SCAN+rVV10's mean errors by pass marks that we fixed beforehand. Its measurements are mostly of small molecules, and its desorptions mostly of weakly bound ones, near 200 K. The 55 free-energy barriers to desorption from metals were 22% off, mostly too high, which passes, but is no better than guessing one value for all (rev-vdW-DF2 was 30% off, mostly too low, and misses). Without Au and Ag r²SCAN+rVV10's error is 32%, which would miss. The 31 on bare oxides and graphite were 18% off, which passes (rev-vdW-DF2 was 29% off, and misses). The 20 prefactors of desorption were 1.5 decades off, mostly too high, which only just passes, but is no better than guessing one value for all. The 16 free-energy barriers to a first reaction on metals were 26% off, mostly too low, which misses (rev-vdW-DF2 was 26% off, mostly too low, and misses). The 14 free-energy barriers to a layer's decomposition on metals were 51% off, mostly too high, which misses, and is no better than guessing one value for all (rev-vdW-DF2 was 50% off, and misses). The worst was four times too high, in a perfect layer that left its fragments no free site, and 3 more layers gave no value. The 10 chances that a precursor reacts at a collision were 4.2 decades off, too high in 8, which misses, and is no better than guessing one value for all (rev-vdW-DF2 was 4.0 decades off, too high in 8, and misses). About half of those references are our estimates from the dose that saturates a face, whereas the calculation is for its best site. The 12 chances that H₂ or CH₄ reacts at a collision with a metal were 1.6 decades off, too high in 12, which passes (rev-vdW-DF2 was 1.0 decades off, too high in 10, and passes). The 43 full layers' densities were 27% off, which misses. On metals the outcome was right for 42 of 43 molecules that react on heating, and 18 of 27 that leave whole, which misses. Another 5 of its slowest cases hadn't ended. No rate was checked for a precursor of Mo, Ru or Hf, on a native oxide, or for any precursor on a layer.", "The layer is one packing in a small periodic cell, on an ideal slab, and a missing molecule repeats in every cell. A real layer has a range of gaps, and boundaries and dirt, and can spread aside to make room. A co-reactant can also change it, as by hydrolysing a silane's remaining ligands. So these numbers don't say whether a real film grows. No barrier in a layer has been checked against a measurement.", "Forty cases on layers were searched again, from another seed and with twice the effort. In r²SCAN+rVV10, 76 bound states moved by 0.06 eV on average (5% of the binding), and three were lower by 0.2 to 0.9 eV. 126 reactions' tops moved by 0.15 eV (13% of their mean distance from the gas's level): 12 were lower by 0.2 to 1.3 eV, and 14 higher by 0.2 to 1.0. So the fastest rate at 250 °C moved over a hundredfold on 17 of 75 faces. Both searches share their potentials and their rules for sites, and can miss the same path.", "Outside the rates, energies are electronic ones, extrapolated to no smearing, with no zero-point, thermal or entropy terms and no spin–orbit coupling. They hold for this slab and coverage, and the slab's size wasn't varied for this case.", "These are calculated steps on ideal slabs, and no forecast of whether or where a film grows, even where the methods agree. A rule that we built on such steps called 22 of 50 published cases of selective deposition rightly (44%), where always saying “no selectivity” gets 25.", "The SiO₂ slab isn't in its lowest form. The values here count from the slab as it was prepared, unless they say otherwise."], "doubts": ["This is one patch of 1.5 nm² of one glass, whose sites differ from each other and from other patches'. It has strained small rings, and hollows about 5 Å deep."], "on_the_full_layer": {"the_layer_alone": {"room_above_the_roomiest_site_Å": 2.6, "gap_eV": {"r²SCAN+rVV10": 5.35, "HSE06-D3(BJ)": 6.25}, "band_edges_from_the_vacuum_eV": {"r²SCAN+rVV10": {"highest_filled": -6.5, "lowest_empty": -1.15}, "HSE06-D3(BJ)": {"highest_filled": -7.13, "lowest_empty": -0.88}}, "dipole_e_Å": 0.11}, "binding": {"value": {"quantity": "adsorption energy of the whole precursor, which is negative where it binds", "eV": {"r²SCAN+rVV10": -0.75, "HSE06-D3(BJ)": -0.74, "optB88-vdW": -1.05, "rev-vdW-DF2": -0.69, "ωB97M-V": -0.86}, "agreement": "The slab's 5 methods with dispersion agree on the sign, and span 0.36 eV, or 48% of r²SCAN+rVV10's value."}, "held_by": "no bond or hydrogen bond, going by distances", "shortest_distances_Å": {"its H to an inhibitor's H": 2.16}, "height_of_its_Ru_above_the_undisturbed_layer's_highest_heavy_atom_Å": -4.1, "bader_charge_of_the_bound_molecule_e": -0.02}, "reactions": [{"sort": "addition of the face's O–H to its tmm ligand and its Ru", "equation": "O–H* + Ru(tmm)(CO)₃ → O–Ru(CO)₃(tmm·H)*"}, {"sort": "loss of its CO to the gas", "equation": "Ru(tmm)(CO)₃ → Ru(tmm)(CO)₂* + CO"}], "not_searched": ["No attack on the inhibitor was searched, since none of the usual sorts suits it and this precursor."], "rates": {"celsius": [150, 250, 350], "gas_pressure_Pa": 10, "log10_collisions_with_a_site_per_second": [4.2, 4.2, 4.1], "the_whole_molecule": {"vibrations": "estimated", "entropy_of_adsorption_J_per_mol_K_at_250_C_and_1_bar": -184, "desorption": {"log10_prefactor_per_second_at_250_C": 17.6, "arrhenius_activation_energy_eV_at_250_C": {"r²SCAN+rVV10": 0.64, "rev-vdW-DF2": 0.58, "optB88-vdW": 0.94, "HSE06-D3(BJ)": 0.63, "ωB97M-V": 0.75}, "log10_rate_constant_per_second": {"r²SCAN+rVV10": [9.9, 11.4, 12.4], "rev-vdW-DF2": [10.6, 12.0, 12.9], "optB88-vdW": [6.4, 8.5, 10.0], "HSE06-D3(BJ)": [10.0, 11.5, 12.4], "ωB97M-V": [8.6, 10.3, 11.5], "spread": [4.2, 3.5, 2.9]}}, "log10_share_of_sites_taken_if_it_did_not_react": {"r²SCAN+rVV10": [-5.7, -7.2, -8.2], "rev-vdW-DF2": [-6.4, -7.8, -8.7], "optB88-vdW": [-2.2, -4.4, -5.8], "HSE06-D3(BJ)": [-5.8, -7.3, -8.3], "ωB97M-V": [-4.4, -6.2, -7.3], "spread": [4.2, 3.4, 2.9]}}, "reactions": [{"equation": "O–H* + Ru(tmm)(CO)₃ → O–Ru(CO)₃(tmm·H)*"}, {"equation": "Ru(tmm)(CO)₃ → Ru(tmm)(CO)₂* + CO"}]}}, "on_the_layer_with_one_molecule_missing": {"the_layer_alone": {"room_above_the_roomiest_site_Å": 3.8, "gap_eV": {"r²SCAN+rVV10": 5.16, "HSE06-D3(BJ)": 6.06}, "band_edges_from_the_vacuum_eV": {"r²SCAN+rVV10": {"highest_filled": -6.56, "lowest_empty": -1.4}, "HSE06-D3(BJ)": {"highest_filled": -7.19, "lowest_empty": -1.13}}, "dipole_e_Å": -0.08}, "binding": {"value": {"quantity": "adsorption energy of the whole precursor, which is negative where it binds", "eV": {"r²SCAN+rVV10": -0.71, "HSE06-D3(BJ)": -0.66, "optB88-vdW": -0.95, "rev-vdW-DF2": -0.62, "ωB97M-V": -0.78}, "agreement": "The slab's 5 methods with dispersion agree on the sign, and span 0.33 eV, or 46% of r²SCAN+rVV10's value."}, "held_by": "no bond or hydrogen bond, going by distances", "shortest_distances_Å": {"its H to an inhibitor's H": 2.24}, "height_of_its_Ru_above_the_undisturbed_layer's_highest_heavy_atom_Å": -2.4, "bader_charge_of_the_bound_molecule_e": -0.02, "notes_on_the_results": {"doubts": ["The search met a form of the layer that lies 0.50 eV below the one that it was given, and its energies count from that."]}}, "reactions": [{"sort": "addition of the face's O–H to its tmm ligand and its Ru", "equation": "O–H* + Ru(tmm)(CO)₃ → O–Ru(CO)₃(tmm·H)*", "outcome": "DFT converged a saddle, which in the learned potential leads from the whole precursor to the products. On the way in between the inhibitors, the potential found no hump that lay above both its own top of the reaction and a level 1.1 eV under the gas.", "values": [{"quantity": "energy of the saddle, from the layer and the gas apart", "eV": {"r²SCAN+rVV10": 0.98, "HSE06-D3(BJ)": 1.01, "optB88-vdW": 0.7, "rev-vdW-DF2": 1.04, "ωB97M-V": 0.89}, "agreement": "The slab's 5 methods with dispersion agree on the sign, and span 0.34 eV, or 35% of r²SCAN+rVV10's value."}, {"quantity": "barrier, from the bound precursor to the saddle", "eV": {"r²SCAN+rVV10": 1.69, "HSE06-D3(BJ)": 1.67, "optB88-vdW": 1.65, "rev-vdW-DF2": 1.66, "ωB97M-V": 1.67}, "agreement": "The slab's 5 methods with dispersion span 0.04 eV, or 2% of r²SCAN+rVV10's value."}, {"quantity": "that top less the same reaction's on the clean face, each from its own reactants apart, in its own cell and at its own best site, which needn't be the same one", "eV": {"r²SCAN+rVV10": 0.81, "HSE06-D3(BJ)": 0.89, "optB88-vdW": 0.8, "rev-vdW-DF2": 0.8, "ωB97M-V": 0.76}, "agreement": "The slab's 5 methods with dispersion agree on the sign, and span 0.13 eV, or 16% of r²SCAN+rVV10's value."}, {"quantity": "reaction energy with all the products on the surface, from the layer and the gas apart", "eV": {"r²SCAN+rVV10": -0.39, "HSE06-D3(BJ)": -0.35, "optB88-vdW": -0.66, "rev-vdW-DF2": -0.27, "ωB97M-V": -0.52}, "agreement": "The slab's 5 methods with dispersion agree on the sign, and span 0.39 eV, or 100% of r²SCAN+rVV10's value."}], "states": [{"state": "the reaction's top", "energy_eV": 0.98, "lengths_Å": {"H97–C205": 1.17, "Ru201–O96": 3.11, "O96–H97": 1.71, "Ru201–C205": 2.59}, "height_of_its_Ru_above_the_undisturbed_layer's_highest_heavy_atom_Å": -5.2, "bonded_neighbours_Å": {"O96": "Si74 1.58", "H97": "C205 1.17", "Ru201": "C212 1.83, C216 1.94, C214 1.95, C203 2.12, C204 2.25, C202 2.26", "C205": "H210 1.09, H211 1.09, H97 1.17, C203 1.48"}, "bader_charges_e": {"O96": -1.53, "H97": 0.18, "Ru201": 0.98, "C205": -0.12}, "gap_eV": {"r²SCAN+rVV10": 2.53, "HSE06-D3(BJ)": 3.62}, "dipole_e_Å": 0.68}, {"state": "the products on the surface", "energy_eV": -0.39, "lengths_Å": {"H97–C205": 1.09, "Ru201–O96": 2.13, "O96–H97": 2.46, "Ru201–C205": 3.39}, "height_of_its_Ru_above_the_undisturbed_layer's_highest_heavy_atom_Å": -6.1, "bonded_neighbours_Å": {"O96": "Si74 1.60, Ru201 2.13", "H97": "C205 1.09", "Ru201": "C212 1.86, C216 1.91, C214 1.93, C204 2.23, C203 2.32, C202 2.34, O96 2.13", "C205": "H211 1.09, H97 1.09, H210 1.10, C203 1.49"}, "bader_charges_e": {"O96": -1.49, "H97": 0.04, "Ru201": 1.09, "C205": 0.03}, "gap_eV": {"r²SCAN+rVV10": 3.74, "HSE06-D3(BJ)": 4.8}, "dipole_e_Å": 0.21}], "positions_Å": {"the reaction's top": "Si74 7.43 1.84 14.95; O96 7.37 2.75 16.24; H97 5.79 2.70 16.89; Ru201 6.06 1.58 18.80; C202 3.97 0.85 18.35; C203 4.11 2.25 18.29; C204 4.43 2.97 19.47; C205 4.63 2.82 17.03; H206 3.89 0.29 17.42; H207 3.55 0.38 19.24; H208 4.67 4.02 19.39; H209 4.03 2.64 20.43; H210 4.52 3.90 16.99; H211 4.24 2.32 16.14; C212 6.02 0.84 20.47; O213 5.98 0.43 21.54; C214 6.95 0.00 18.09; O215 7.38 -1.02 17.84; C216 7.62 2.60 19.33; O217 8.49 3.16 19.79"}, "notes_on_the_results": {"doubts": ["The search met a form of the layer that lies 0.50 eV below the one that it was given, and its energies count from that."]}}, {"sort": "loss of its CO to the gas", "equation": "Ru(tmm)(CO)₃ → Ru(tmm)(CO)₂* + CO"}], "not_searched": ["No attack on the inhibitor was searched, since none of the usual sorts suits it and this precursor."], "rates": {"celsius": [150, 250, 350], "gas_pressure_Pa": 10, "log10_collisions_with_a_site_per_second": [4.2, 4.2, 4.1], "the_whole_molecule": {"vibrations": "estimated", "entropy_of_adsorption_J_per_mol_K_at_250_C_and_1_bar": -184, "desorption": {"log10_prefactor_per_second_at_250_C": 17.6, "arrhenius_activation_energy_eV_at_250_C": {"r²SCAN+rVV10": 0.59, "rev-vdW-DF2": 0.51, "optB88-vdW": 0.84, "HSE06-D3(BJ)": 0.55, "ωB97M-V": 0.67}, "log10_rate_constant_per_second": {"r²SCAN+rVV10": [10.5, 11.8, 12.7], "rev-vdW-DF2": [11.4, 12.6, "at once"], "optB88-vdW": [7.6, 9.5, 10.8], "HSE06-D3(BJ)": [11.0, 12.3, 13.1], "ωB97M-V": [9.6, 11.1, 12.1], "spread": [3.8, 3.1, null]}}, "log10_share_of_sites_taken_if_it_did_not_react": {"r²SCAN+rVV10": [-6.2, -7.7, -8.6], "rev-vdW-DF2": [-7.2, -8.5, -9.3], "optB88-vdW": [-3.4, -5.3, -6.6], "HSE06-D3(BJ)": [-6.8, -8.1, -9.0], "ωB97M-V": [-5.4, -6.9, -8.0], "spread": [3.8, 3.2, 2.7]}}, "reactions": [{"equation": "O–H* + Ru(tmm)(CO)₃ → O–Ru(CO)₃(tmm·H)*", "note": "By r²SCAN+rVV10 at 350 °C its product mostly falls back, so its rate rests on the assumed further step, and would be higher if that is quicker.", "vibrations": "calculated and estimated", "over_its_transition_state_from_the_bound_molecule": {"log10_prefactor_per_second_at_250_C": 12.0, "arrhenius_activation_energy_eV_at_250_C": {"r²SCAN+rVV10": 1.64, "rev-vdW-DF2": 1.61, "optB88-vdW": 1.6, "HSE06-D3(BJ)": 1.62, "ωB97M-V": 1.62}, "log10_rate_constant_per_second": {"r²SCAN+rVV10": [-7.5, -3.8, -1.3], "rev-vdW-DF2": [-7.2, -3.6, -1.1], "optB88-vdW": [-7.1, -3.4, -1.0], "HSE06-D3(BJ)": [-7.3, -3.6, -1.1], "ωB97M-V": [-7.3, -3.6, -1.1], "spread": [0.4, 0.4, 0.3]}}, "log10_reverse_rate_constant_per_second": {"r²SCAN+rVV10": [-2.8, 0.2, 2.2], "rev-vdW-DF2": [-2.1, 0.8, 2.7], "optB88-vdW": [-2.7, 0.3, 2.3], "HSE06-D3(BJ)": [-2.7, 0.3, 2.3], "ωB97M-V": [-3.3, -0.2, 1.9], "spread": [1.2, 1.0, 0.8]}, "log10_rate_of_first_reaching_its_product_per_site_per_second": {"r²SCAN+rVV10": [-13.8, -11.4, -9.9], "rev-vdW-DF2": [-14.5, -12.0, -10.3], "optB88-vdW": [-10.4, -8.8, -7.6], "HSE06-D3(BJ)": [-14.1, -11.7, -10.1], "ωB97M-V": [-12.7, -10.6, -9.1], "spread": [4.1, 3.2, 2.7]}, "log10_rate_per_site_per_second_if_it_were_the_only_reaction": {"r²SCAN+rVV10": [-13.8, -11.9, -12.1], "rev-vdW-DF2": [-14.5, -12.9, -13.1], "optB88-vdW": [-10.4, -9.2, -9.9], "HSE06-D3(BJ)": [-14.1, -12.2, -12.4], "ωB97M-V": [-12.7, -10.8, -11.1], "spread": [4.1, 3.7, 3.2]}}, {"equation": "Ru(tmm)(CO)₃ → Ru(tmm)(CO)₂* + CO"}]}}, "run_times": ["annealing of the layer with the learned potential PET-MAD and D3(BJ), 2 runs (200 to 233 atoms): 1,495 to 1,581 s each on 16 vCPUs (AMD EPYC).", "search for the precursor's poses on the layer with the learned potential PET-MAD and D3(BJ), 2 runs (217 to 250 atoms): 1,246 to 1,325 s each on 16 vCPUs (AMD EPYC).", "search for the precursor's reaction in the layer with the learned potential PET-MAD and D3(BJ), 4 runs (217 to 250 atoms): 4,607 to 4,837 s each on 16 vCPUs (AMD EPYC, Intel Xeon).", "r²SCAN+rVV10 relaxation of a molecule in the DFT code, with the learned potential PET-MAD choosing the steps, 2 runs (2 to 17 atoms): 14 to 42 s each on 8 vCPUs (AMD EPYC).", "r²SCAN+rVV10 single point of a molecule in the DFT code, with a search for lower electronic states, 2 runs (2 to 17 atoms): 18 to 45 s each on 8 vCPUs (AMD EPYC).", "r²SCAN+rVV10 relaxation, with the learned potential PET-MAD choosing the steps, 18 runs (200 to 250 atoms): 35 to 210 s each on 16 vCPUs (AMD EPYC, Intel Xeon).", "anneals by molecular dynamics, and relaxations with a learned potential, and not DFT, 5 runs (217 to 250 atoms): 161 to 200 s each on one shared H100.", "r²SCAN+rVV10 single point, with a search for lower electronic states, 12 runs (200 to 250 atoms): 79 to 830 s each on 16 vCPUs (AMD EPYC, Intel Xeon).", "r²SCAN+rVV10 held relaxation, with the learned potential PET-MAD choosing the steps, 2 runs (250 atoms): 189 to 404 s each on 16 vCPUs (AMD EPYC, Intel Xeon).", "rev-vdW-DF2 single point, with a search for lower electronic states, 3 runs (200 to 233 atoms): 91 to 115 s each on 16 vCPUs (Intel Xeon).", "optB88-vdW single point, with a search for lower electronic states, 3 runs (200 to 233 atoms): 57 to 216 s each on 16 vCPUs (AMD EPYC, Intel Xeon).", "HSE06-D3(BJ) single point, with a search for lower electronic states, 3 runs (200 to 233 atoms): 235 to 636 s each on 16 vCPUs (AMD EPYC, Intel Xeon).", "ωB97M-V single point, with a search for lower electronic states, 3 runs (200 to 233 atoms): 827 to 1,689 s each on 16 vCPUs (AMD EPYC, Intel Xeon).", "rev-vdW-DF2 single point of a molecule in the DFT code, with a search for lower electronic states, 2 runs (2 to 17 atoms): 12 to 36 s each on 8 vCPUs (AMD EPYC).", "optB88-vdW single point of a molecule in the DFT code, with a search for lower electronic states, 2 runs (2 to 17 atoms): 10 to 38 s each on 8 vCPUs (AMD EPYC).", "HSE06-D3(BJ) single point of a molecule in the DFT code, with a search for lower electronic states (17 atoms): 16 s on one H200.", "ωB97M-V single point of a molecule in the DFT code, with a search for lower electronic states (17 atoms): 24 s on one H200.", "rev-vdW-DF2 single points on 3 structures in the DFT code, with a search for lower electronic states (250 atoms): 222 s on 16 vCPUs (AMD EPYC).", "optB88-vdW single points on 3 structures in the DFT code, with a search for lower electronic states (250 atoms): 451 s on 16 vCPUs (Intel Xeon).", "HSE06-D3(BJ) single points on 3 structures in the DFT code, with a search for lower electronic states (250 atoms): 1,909 s on 16 vCPUs (Intel Xeon).", "a run of the DFT code that needed more memory, 2 runs (217 to 250 atoms): 3,699 to 9,476 s each on 16 vCPUs (AMD EPYC, Intel Xeon).", "ωB97M-V single points on 3 structures in the DFT code, with a search for lower electronic states (250 atoms): 5,449 s on 32 vCPUs (Intel Xeon).", "r²SCAN+rVV10 search for a saddle in the DFT code, with the learned potential PET-MAD choosing the steps, 4 runs (217 atoms): 311 to 636 s each on 16 vCPUs (AMD EPYC, Intel Xeon).", "HSE06-D3(BJ) single point of a molecule in the DFT code, with a search for lower electronic states (2 atoms): 11 s on 8 vCPUs (AMD EPYC).", "ωB97M-V single point of a molecule in the DFT code, with a search for lower electronic states (2 atoms): 28 s on 8 vCPUs (AMD EPYC).", "rev-vdW-DF2 single points on 6 structures in the DFT code, with a search for lower electronic states (217 atoms): 315 s on 16 vCPUs (AMD EPYC).", "optB88-vdW single points on 6 structures in the DFT code, with a search for lower electronic states (217 atoms): 348 s on 16 vCPUs (AMD EPYC).", "HSE06-D3(BJ) single points on 6 structures in the DFT code, with a search for lower electronic states (217 atoms): 2,734 s on 16 vCPUs (Intel Xeon).", "ωB97M-V single points on 6 structures in the DFT code, with a search for lower electronic states (217 atoms): 5,270 s on 32 vCPUs (AMD EPYC).", "r²SCAN+rVV10 force constants by finite differences in the DFT code, 3 runs (200 to 217 atoms): 145 to 2,168 s each on 16 vCPUs (AMD EPYC, Intel Xeon).", "r²SCAN+rVV10 force constants by finite differences in the DFT code (17 atoms): 810 s on 8 vCPUs (AMD EPYC)."]}